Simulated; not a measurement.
{"material": "amorphous SiO₂/largely crystalline HfO₂ with an oxide layer of Ra", "family": "dipole layers between amorphous silica and largely crystalline hafnia", "design": {"dopant": "Ra", "codopant": null, "share": 50}, "added_cations_1e14_per_cm2": {"Ra": 7.26}, "method": "Learned potentials made this structure. NEP89 quenched the two films, and PET-MAD relaxed them, and then, with every mass set to 25 u, melted the middle of the stack at 5000 K, held it at 3200 K for 4.5 ps, cooled it to 1400 K in 9 ps and then to 100 K, and relaxed it. r²SCAN at 500 eV (PAW, Γ point, dipole correction) then relaxed it for up to 12 steps, towards 0.12 eV/Å. Atoms tagged 0 stayed where the potentials put them, and those tagged 2 moved as one body. The undoped stacks' and crystalline oxides' values were calculated beforehand in the DFT code, with the same PAW files. A threshold shift is the vacuum step of a blank, which is the same stack with a layer of HfO₂, less this stack's.", "check_against_measurements": "This method missed its check: for six elements, differences between mean shifts were 0.32 V off, where 0.25 was allowed and predicting no change gives 0.44. That supports a large change's direction, and not its size. The other quantities are unchecked. No measured shift was compared for Ra.", "limits": "There is no silicon channel, gate metal or fixed charge, and the layer was put at the interface by hand. The potentials have no explicit long-range electrostatics. PET-MAD's energies favour large dipoles more than r²SCAN's do, so it probably exaggerates differences between layers. The slab's free faces can set its gap. The melt's height is fixed by an assumed volume for each oxide, which the added thickness mostly repeats.", "note": "This is one small glass. Its step scatters from glass to glass by 0.6 to 1.2 V, depending on the layer, so only the mean of many is a prediction. A state's shares are as the DFT code divides it among the atoms, and another division would give other shares.", "zero_of_the_shifts": "The blank only adds HfO₂ to HfO₂, which should shift nothing, yet its vacuum step lies 0.26 ± 0.05 V from that of the stack with no layer, for an unknown cause. So the zero of these shifts is unsure by about that much, and those from the blank were mostly more negative than the measured ones.", "threshold_shift_of_all_cells_V": {"mean": -1.057, "standard_error": 0.083, "cells": 127, "mean_from_the_stack_with_no_layer": -0.793}, "r2SCAN": {"vacuum_step_hafnia_less_silica_eV": 0.507, "slab_gap_eV": 3.799, "highest_filled_state_shares": {"Si": 0.0, "O": 0.87, "Hf": 0.0, "Ra": 0.13}, "lowest_empty_state_shares": {"Si": 0.03, "O": 0.55, "Hf": 0.22, "Ra": 0.2}, "threshold_shift_V": -0.904, "largest_force_left_eV_per_angstrom": 0.05, "dopants": {"Ra": {"effective_coordination_number": 5.82, "oxygen_bond_angstrom": 2.801, "share_of_its_oxygens_on_Si": 0.5, "share_of_its_oxygens_on_Hf": 0.59}}, "Si_O_Si_bridges": 42, "oxygens_on_one_Si": 12, "O_O_bonds": 0}, "structure_from_the_learned_potentials": {"cell_angstrom": [10.5, 10.5, 31.0], "elements": "Si O O Si Si Si Si O O Si Si O Si O O O O O O Si O O Si O O O O Si O Si O Si O O O O O O Si O O O Si O Si O Si Si O Si O Si Si O O Si O O O O O O O Si O Si O O O O O O O O O O Hf O O O O O O Hf Hf O Hf Hf Hf Hf O Hf O O Hf Hf Hf O O O O O O Hf Hf O O O O O O O Hf O O Hf O O O O O Hf O Hf O O O O O O O Hf O Hf O Hf Hf O O O Hf O Hf Hf Ra O Ra Ra O Ra O Ra Ra O O Ra Ra O O O", "tags": "1110011111001010100011011001101010001010101110000111001010011011011101011112112112111111121112112111212211211121221112212111221212211211211122111111111111111111", "positions_angstrom": [[1.156, 9.91, 15.332], [5.036, 7.898, 13.758], [4.409, 9.879, 9.82], [3.596, 3.694, 6.566], [5.059, 10.08, 8.386], [8.945, 4.58, 11.655], [5.564, 3.189, 17.381], [8.158, 0.312, 11.631], [1.335, 3.544, 21.151], [2.692, 6.785, 11.596], [6.963, 6.134, 8.153], [6.933, 4.547, 8.444], [9.3, 10.002, 10.931], [4.485, 0.013, 5.175], [3.039, 5.561, 12.658], [4.47, 0.942, 7.69], [1.643, 7.781, 12.315], [0.477, 1.61, 7.833], [4.698, 9.013, 7.238], [1.615, 8.083, 7.025], [2.354, 10.206, 11.292], [10.204, 5.848, 9.277], [4.222, 6.594, 6.519], [0.088, 4.467, 11.347], [8.096, 3.661, 10.623], [10.227, 4.294, 7.175], [6.672, 10.283, 8.552], [3.786, 0.425, 10.922], [5.832, 2.613, 9.801], [5.058, 1.201, 6.172], [4.152, 8.301, 16.639], [3.952, 9.093, 5.774], [10.067, 0.135, 9.673], [4.401, 7.62, 5.238], [2.312, 8.982, 5.815], [0.42, 6.954, 6.952], [6.721, 3.909, 16.474], [8.428, 6.353, 7.451], [4.27, 3.072, 9.571], [5.656, 6.439, 7.261], [10.398, 9.672, 12.139], [4.059, 3.789, 8.113], [4.371, 4.607, 12.228], [3.407, 1.805, 10.091], [7.232, 3.255, 9.312], [4.502, 2.638, 5.722], [7.608, 0.792, 7.653], [0.862, 3.185, 7.65], [8.03, 2.126, 8.525], [7.809, 7.392, 10.757], [2.013, 6.066, 10.341], [0.862, 4.995, 10.007], [9.959, 5.845, 7.691], [2.048, 3.235, 6.55], [8.89, 8.498, 10.41], [10.395, 0.1, 8.086], [6.887, 6.954, 9.528], [1.39, 3.783, 9.077], [3.802, 5.15, 5.917], [4.078, 7.538, 11.268], [4.672, 3.558, 13.358], [8.996, 0.065, 7.224], [10.309, 0.304, 15.375], [5.348, 7.386, 12.293], [0.916, 9.347, 7.826], [1.464, 9.417, 12.337], [4.696, 0.63, 12.203], [6.761, 8.033, 11.832], [6.688, 1.162, 6.337], [4.091, 4.246, 10.692], [2.917, 7.122, 7.433], [8.546, 6.156, 11.517], [0.143, 5.302, 17.904], [0.907, 0.958, 20.776], [6.746, 2.104, 21.107], [6.727, 0.345, 25.825], [8.697, 4.574, 16.89], [1.032, 8.846, 21.233], [8.657, 6.121, 24.184], [0.985, 8.406, 15.865], [2.83, 6.114, 18.631], [9.921, 4.081, 23.443], [1.814, 3.381, 15.761], [0.084, 9.747, 19.696], [2.022, 4.623, 17.375], [4.186, 4.143, 17.562], [7.8, 3.729, 20.187], [5.189, 7.257, 21.357], [0.124, 2.497, 22.61], [5.255, 5.921, 24.694], [9.152, 7.656, 22.075], [5.451, 2.346, 22.765], [6.601, 8.617, 21.749], [3.568, 9.512, 24.652], [7.168, 0.044, 21.116], [10.261, 6.042, 22.729], [7.594, 7.699, 23.478], [4.308, 3.35, 21.158], [7.005, 9.423, 15.821], [3.884, 0.819, 21.836], [6.64, 4.922, 25.668], [0.718, 6.278, 20.708], [0.36, 7.622, 23.948], [5.487, 9.964, 24.634], [2.354, 7.48, 20.445], [8.015, 5.549, 18.525], [7.401, 2.788, 23.735], [6.108, 6.282, 22.895], [1.713, 2.795, 18.263], [3.505, 5.764, 21.114], [1.979, 2.584, 23.569], [0.021, 0.811, 18.291], [2.732, 0.656, 23.397], [6.053, 7.992, 24.804], [3.446, 7.967, 22.246], [9.638, 6.35, 19.468], [2.392, 6.03, 15.984], [6.373, 0.377, 23.017], [4.613, 4.208, 23.671], [9.642, 2.947, 16.088], [3.501, 6.653, 25.196], [2.858, 4.216, 22.497], [5.263, 1.707, 16.903], [2.439, 7.707, 17.146], [8.536, 9.378, 24.096], [9.88, 0.913, 23.54], [4.26, 8.176, 19.798], [8.892, 2.508, 25.774], [8.838, 5.973, 15.578], [1.828, 5.747, 23.162], [4.448, 1.399, 24.221], [0.766, 1.852, 16.536], [9.365, 8.257, 18.978], [8.169, 1.037, 24.655], [8.822, 5.26, 21.015], [10.183, 9.329, 22.87], [8.294, 4.164, 24.869], [6.484, 10.285, 19.315], [9.097, 10.162, 21.066], [9.279, 2.619, 21.105], [2.451, 7.78, 23.952], [1.446, 9.711, 23.7], [0.273, 2.481, 19.684], [4.436, 4.681, 19.664], [4.954, 5.683, 15.167], [2.175, 0.306, 16.241], [4.6, 10.309, 14.825], [7.902, 0.828, 17.233], [5.596, 5.738, 12.323], [3.797, 0.508, 19.28], [8.977, 3.124, 18.699], [0.514, 5.046, 14.156], [8.572, 8.345, 14.264], [8.738, 4.032, 13.112], [6.034, 3.349, 18.948], [6.95, 2.037, 12.945], [6.468, 7.945, 18.029], [5.929, 5.822, 20.069], [1.845, 9.87, 13.848], [1.723, 8.698, 18.794]]}, "structure_after_r2SCAN": {"cell_angstrom": [10.5, 10.5, 31.0], "elements": "Si O O Si Si Si Si O O Si Si O Si O O O O O O Si O O Si O O O O Si O Si O Si O O O O O O Si O O O Si O Si O Si Si O Si O Si Si O O Si O O O O O O O Si O Si O O O O O O O O O O Hf O O O O O O Hf Hf O Hf Hf Hf Hf O Hf O O Hf Hf Hf O O O O O O Hf Hf O O O O O O O Hf O O Hf O O O O O Hf O Hf O O O O O O O Hf O Hf O Hf Hf O O O Hf O Hf Hf Ra O Ra Ra O Ra O Ra Ra O O Ra Ra O O O", "tags": "1110011111001010100011011001101010001010101110000111001010011011011101011112112112111111121112112111212211211121221112212111221212211211211122111111111111111111", "positions_angstrom": [[1.023, 9.958, 15.487], [5.123, 7.807, 13.914], [4.366, 9.87, 9.803], [3.596, 3.694, 6.566], [5.059, 10.08, 8.386], [8.951, 4.56, 11.676], [5.324, 3.228, 17.736], [8.103, 0.342, 11.537], [1.06, 3.595, 21.499], [2.636, 6.811, 11.686], [6.963, 6.134, 8.153], [6.933, 4.547, 8.444], [9.269, 9.994, 10.943], [4.485, 0.013, 5.175], [2.94, 5.564, 12.73], [4.47, 0.942, 7.69], [1.589, 7.815, 12.394], [0.477, 1.61, 7.833], [4.698, 9.013, 7.238], [1.615, 8.083, 7.025], [2.306, 10.21, 11.38], [10.224, 5.842, 9.268], [4.222, 6.594, 6.519], [0.095, 4.473, 11.372], [8.125, 3.647, 10.613], [10.227, 4.294, 7.175], [6.672, 10.283, 8.552], [3.755, 0.378, 10.964], [5.824, 2.653, 9.824], [5.058, 1.201, 6.172], [3.916, 8.248, 16.913], [3.952, 9.093, 5.774], [10.072, 0.093, 9.669], [4.401, 7.62, 5.238], [2.312, 8.982, 5.815], [0.42, 6.954, 6.952], [6.497, 3.895, 16.804], [8.428, 6.353, 7.451], [4.245, 3.075, 9.607], [5.656, 6.439, 7.261], [10.332, 9.71, 12.184], [4.059, 3.789, 8.113], [4.26, 4.598, 12.3], [3.419, 1.775, 10.112], [7.238, 3.262, 9.326], [4.502, 2.638, 5.722], [7.608, 0.792, 7.653], [0.862, 3.185, 7.65], [8.03, 2.126, 8.525], [7.782, 7.374, 10.801], [2.0, 6.102, 10.385], [0.87, 5.002, 10.039], [9.959, 5.845, 7.691], [2.048, 3.235, 6.55], [8.859, 8.483, 10.442], [10.395, 0.1, 8.086], [6.893, 6.956, 9.525], [1.39, 3.783, 9.077], [3.802, 5.15, 5.917], [4.04, 7.569, 11.428], [4.516, 3.54, 13.427], [8.996, 0.065, 7.224], [10.171, 0.345, 15.563], [5.333, 7.328, 12.419], [0.916, 9.347, 7.826], [1.391, 9.452, 12.444], [4.661, 0.536, 12.246], [6.73, 7.966, 11.889], [6.688, 1.162, 6.337], [4.008, 4.22, 10.744], [2.917, 7.122, 7.433], [8.531, 6.124, 11.512], [-0.089, 5.275, 18.25], [0.624, 0.993, 21.137], [6.501, 2.157, 21.482], [6.458, 0.398, 26.173], [8.482, 4.569, 17.198], [0.775, 8.893, 21.57], [8.388, 6.175, 24.533], [0.848, 8.456, 16.04], [2.564, 6.127, 18.968], [9.652, 4.134, 23.792], [1.618, 3.361, 16.088], [-0.163, 9.761, 20.012], [1.807, 4.622, 17.688], [3.971, 4.22, 17.852], [7.541, 3.758, 20.515], [4.917, 7.327, 21.696], [-0.146, 2.55, 22.952], [4.985, 5.975, 25.043], [8.878, 7.706, 22.444], [5.161, 2.39, 23.09], [6.338, 8.678, 22.093], [3.298, 9.566, 25.001], [6.926, 0.09, 21.452], [9.995, 6.092, 23.079], [7.324, 7.753, 23.827], [4.043, 3.42, 21.5], [6.868, 9.431, 16.078], [3.615, 0.884, 22.186], [6.37, 4.976, 26.017], [0.45, 6.346, 21.058], [0.09, 7.676, 24.297], [5.218, 10.017, 24.983], [2.09, 7.533, 20.764], [7.778, 5.584, 18.814], [7.132, 2.841, 24.084], [5.825, 6.348, 23.243], [1.491, 2.797, 18.608], [3.239, 5.818, 21.452], [1.71, 2.638, 23.918], [-0.229, 0.83, 18.62], [2.462, 0.71, 23.746], [5.783, 8.045, 25.153], [3.172, 7.997, 22.599], [9.398, 6.347, 19.78], [2.126, 6.02, 16.285], [6.103, 0.43, 23.366], [4.344, 4.262, 24.02], [9.473, 2.946, 16.447], [3.231, 6.706, 25.545], [2.585, 4.274, 22.832], [5.009, 1.731, 17.318], [2.192, 7.708, 17.413], [8.266, 9.432, 24.444], [9.61, 0.966, 23.888], [3.993, 8.246, 20.146], [8.622, 2.562, 26.122], [8.649, 5.912, 15.836], [1.558, 5.801, 23.511], [4.178, 1.452, 24.57], [0.597, 1.828, 16.858], [9.123, 8.262, 19.33], [7.9, 1.09, 25.004], [8.56, 5.297, 21.339], [9.919, 9.383, 23.213], [8.024, 4.217, 25.218], [6.303, 10.356, 19.647], [8.842, 10.188, 21.404], [9.026, 2.663, 21.444], [2.181, 7.834, 24.301], [1.176, 9.765, 24.049], [0.018, 2.5, 20.01], [4.169, 4.751, 19.991], [4.71, 5.615, 15.348], [2.033, 0.332, 16.432], [4.499, 10.23, 15.067], [7.684, 0.904, 17.45], [5.516, 5.681, 12.371], [3.595, 0.539, 19.572], [8.703, 3.134, 19.038], [0.374, 4.92, 14.371], [8.387, 8.298, 14.538], [8.714, 4.013, 13.127], [5.771, 3.422, 19.306], [6.81, 2.046, 12.8], [6.28, 7.987, 18.353], [5.648, 5.911, 20.386], [1.708, 9.894, 13.982], [1.457, 8.715, 19.087]]}, "run_times": ["melt and quench of 2 cells with the learned potential PET-MAD, 64 runs (160 atoms): 1,939 to 7,159 s each on 4 vCPUs (AMD EPYC, Intel Xeon).", "r²SCAN relaxation, 127 runs (160 atoms): 325 to 2,593 s each on 16 vCPUs (AMD EPYC, Intel Xeon).", "HSE06 single point, 4 runs (160 atoms): 514 to 801 s each on 16 vCPUs (AMD EPYC, Intel Xeon)."]}